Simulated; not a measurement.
{"formula": "Fe2GaO2(BO3)", "space_group": "Pbam", "property": "magnetic ground state among collinear orders", "method": {"name": "r²SCAN+U (U = 2.5 eV on Fe)", "program": "dft", "known_error": "On oxides and halides with a U in our tests, it told rightly whether a magnet has a net moment or is an antiferromagnet in 158 of 184, missed measured ordered moments by 0.3 μB on average, and gave an order to 10 of 11 that really have none. Its competing phases and elements may have used any of our builds. Put on one zero, their energies agreed within 0.13 meV per atom in nine of ten, but about one magnetic run in fifty ended in another state."}, "notes": ["The moments are spins alone, and a site's is that within a sphere whose radius is about 0.4 of its atom's shortest bond.", "A label such as Fe1 counts that element's sites, in the structure's order.", "In our tests on oxides, the gap in r²SCAN with a U missed measured ones by 0.5 eV on average, and was about as often too wide as too narrow."], "caution": "Some of these results are doubtful; see the notes after them.", "structure": {"cell": {"a": 9.603, "b": 12.275, "c": 3.01}, "sites": [["Fe", "2a", 0, 0, 0], ["Fe", "2d", 0, 0.5, 0.5], ["Fe", "4g", -0.0061, 0.2741, 0], ["Ga", "4h", 0.2409, 0.1165, 0.5], ["B", "4h", 0.2385, 0.8643, 0.5], ["O", "4g", 0.1105, 0.1416, 0], ["O", "4g", 0.1262, 0.5858, 0], ["O", "4h", 0.1188, 0.3633, 0.5], ["O", "4h", 0.1629, 0.9604, 0.5], ["O", "4h", 0.1681, 0.7662, 0.5]], "relaxed_in": "r²SCAN+U (U = 2.5 eV on Fe)", "starting_structure": "a calculated one from the Materials Project"}, "values": {"magnetic_order": "ferrimagnetic", "kind_of_order_is_decided_in_this_method": false, "net_moment_μB_per_formula_unit": 4.0, "magnetisation_T": 0.53, "site_moments_μB": {"Fe1": -3.41, "Fe2": 3.41, "Fe3": 3.37, "O2": 0.1, "O3": 0.07, "O4": -0.03, "O5": 0.04}, "list_of_orders": [{"order": "the ground state's order (spins opposed in none of the Fe1–Fe1 pairs at 3.01 Å, none of the Fe2–Fe3 pairs at 3.15 Å, all of the Fe1–Fe3 pairs at 3.37 Å and none of the Fe3–Fe3 pairs at 4.84 Å)", "energy_meV_per_magnetic_atom": -12.6}, {"order": "spins opposed in none of the Fe1–Fe1 pairs at 3.01 Å, none of the Fe2–Fe3 pairs at 3.15 Å, all of the Fe1–Fe3 pairs at 3.37 Å and all of the Fe3–Fe3 pairs at 4.84 Å", "energy_meV_per_magnetic_atom": -12.2}, {"order": "spins opposed in none of the Fe1–Fe1 pairs at 3.01 Å, half of the Fe2–Fe3 pairs at 3.15 Å, all of the Fe1–Fe3 pairs at 3.37 Å and none of the Fe3–Fe3 pairs at 4.84 Å", "energy_meV_per_magnetic_atom": -11.7}, {"order": "spins opposed in all of the Fe1–Fe1 pairs at 3.01 Å, half of the Fe2–Fe3 pairs at 3.15 Å, all of the Fe1–Fe3 pairs at 3.37 Å and none of the Fe3–Fe3 pairs at 4.84 Å", "energy_meV_per_magnetic_atom": -11.2}, {"order": "parallel spins", "energy_meV_per_magnetic_atom": 0}]}, "ground_state": {"method": "r²SCAN+U", "program": "dft", "energy_above_hull_meV_per_atom": 0}, "notes_on_the_results": {"notes": ["By their coarse meshes of k-points, the list's energies can be several meV off.", "The lowest calculated mixture of competing phases rests on the fitted energy of Fe, with which that metal's compounds are usually off by 0.1 eV for each of its atoms, and seldom by over 0.3. Alloys and other metal-rich compounds of Fe are left out in r²SCAN+U, and one of them might lower the mixture.", "The magnetic order is undecided, since the lowest states are too close to rank with confidence. One of them has opposed spins and no net moment, and the values are for another. Spins are parallel out to 3.16 Å, and opposed in all of the Fe1–Fe3 pairs at 3.37 Å and in all at 4.52 Å.", "This is the lowest state found from 52 collinear starts. The list's distances and energies, per Fe, are from rougher runs with fewer k-points, on the structure relaxed from parallel spins. With the two compared states relaxed and with the full k-points, this state lies 12.9 meV per Fe below parallel spins. The gap depends on the order: in r²SCAN+U and on the same k-points, another state, with opposed spins and no net moment, has a gap that is 0.06 eV wider. The list leaves out further states, from −11.1 up.", "The electrons with a U may settle in several states, and this is the lowest that a search found in this cell."]}}